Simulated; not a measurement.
{"formula": "ZnV3O8", "space_group": "P1", "property": "surface energy and band edges", "of": {"face": "(0 0 1)", "terminations": ["O, with O at 0.17 Å and O at 0.28 Å beneath it as cut", "2 O, with ZnVO at 0.44 Å beneath it as cut"]}, "method": {"name": "r²SCAN on a slab", "program": "dft"}, "notes": ["The cut breaks 13.4 V–O (2.13 to 2.20 Å) and 4.5 Zn–O (2.29 Å) bonds per nm², for the two new faces together.", "The slab's two sides differ, so its energy and stress are their means, and any pair of numbers is in the order of the terminations.", "The slab is bare and stoichiometric. A learned potential (PET-OMat) chose its cut.", "The remaining notes are on the crystal's structure and ground state.", "r²SCAN can choose the wrong magnetic order, or give one to a crystal that really has none."], "caution": "Some of these results are doubtful; see the notes after them.", "structure": {"cell": {"a": 3.725, "b": 6.29, "c": 6.398, "alpha": 105.32, "beta": 90.19, "gamma": 107.17}, "sites": [["Zn", "1a", 0, 0, 0], ["V", "1a", 0.609, 0.2014, 0.4161], ["V", "1a", 0.6525, 0.4091, 0.9942], ["V", "1a", 0.9133, 0.8032, 0.4227], ["O", "1a", 0.0692, 0.1219, 0.3717], ["O", "1a", 0.1947, 0.3777, 0.9921], ["O", "1a", 0.4457, 0.8724, 0.3899], ["O", "1a", 0.5641, 0.1181, 0.0698], ["O", "1a", 0.6665, 0.319, 0.6932], ["O", "1a", 0.7511, 0.4956, 0.3441], ["O", "1a", 0.8537, 0.7007, 0.065], ["O", "1a", 0.9439, 0.8632, 0.685]], "relaxed_in": "r²SCAN", "starting_structure": "a calculated one from the Alexandria database", "slab": {"atoms": 72, "thickness_A": 18.4, "surface_cell": {"a": 6.29, "b": 7.45, "gamma": 72.8}}}, "values": {"mean_surface_energy_J_per_m2": null, "ionisation_energy_eV": null, "electron_affinity_eV": null}, "ground_state": {"method": "r²SCAN", "program": "dft", "energy_above_hull_meV_per_atom": 57, "magnetic_order": "ferromagnetic"}, "notes_on_the_results": {"notes": ["As cut, the slab has an electric field inside, from a polar cut or from charge that passes between its sides, and it wasn't relaxed. Another termination of this face needn't have one. Such a field tilts a slab's levels, and makes its energy depend on its thickness. So its figures are unreliable, and none is given as a value.", "In r²SCAN+U (U = 1 eV on V) the crystal has a gap of 0.50 eV. Here it's relaxed and cut without the U, which our slabs keep only for closed shells, or for magnets with a clear gap. The slab's d or f electrons may still have settled in other orbitals than the crystal's, which isn't checked directly.", "The remaining notes are on the crystal's structure and ground state.", "The crystal's relaxation began in space group Cm with 12 atoms in the primitive cell, and didn't keep that symmetry.", "Another structure of this formula, a measured one (COD 1525827) in space group Iba2, lies 52 meV per atom below the crystal.", "Without a U, the gap in r²SCAN of a compound with moments on an open d shell can be several times too narrow."], "on_the_method": {"known_error": "None applies, since it gives no value."}}, "run_times": {"this_property": ["The learned potential PET-OMat, first guess at the structure, which DFT may not use (24 atoms): 8 s on 4 vCPUs (AMD EPYC).", "The learned potential PET-OMat, screening and relaxations of candidate slabs, 6 runs: from 83 s (at most 96 atoms, 1 face) to 7.1 min (at most 96 atoms, 12 faces) on 16 vCPUs, summing to 24 min.", "r²SCAN single point, 25 runs (spin-polarised): from 33 s (24 atoms, 120 k-points) to 33 min (120 atoms, 45 k-points, cell with vacuum) on 16 vCPUs (Intel Xeon), summing to 2.6 h.", "r²SCAN single point, 5 runs (spin-polarised, cell with vacuum): from 13 min (120 atoms, 45 k-points) to 24 min (144 atoms, 45 k-points) on 32 vCPUs, summing to 86 min.", "r²SCAN relaxation in a fixed cell, 7 runs (spin-polarised, cell with vacuum): from 3.6 min (72 atoms, 25 k-points, 6 steps) to 58 min (120 atoms, 25 k-points, 14 steps) on 16 vCPUs, summing to 2.5 h.", "r²SCAN single point with band energies (120 atoms, 45 k-points, bands at 17 k-points, spin-polarised, cell with vacuum): 20 min on 32 vCPUs (Intel Xeon).", "r²SCAN single point with band energies (12 atoms, 72 k-points, bands at 1 k-point, spin-polarised): 22 s on 4 vCPUs (Intel Xeon).", "r²SCAN single point with band energies (12 atoms, 128 k-points, bands at 1 k-point, spin-polarised): 16 s on 16 vCPUs (Intel Xeon).", "HSE06 single point with band energies (12 atoms, 72 k-points, bands at 5 k-points, spin-polarised): 87 s on 16 vCPUs (Intel Xeon).", "HSE06 single point, 2 runs (72 atoms, spin-polarised, cell with vacuum): 22 min (9 k-points) and 33 min (8 k-points) on 16 vCPUs (Intel Xeon).", "Together these used 160 vCPU-hours.", "These runs were for 7 cuts of its faces together."]}}